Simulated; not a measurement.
{"fragment": "CH3CCCCH", "formula": "C5H4", "face": "Mo(110)", "about": "Part of a network of reactions for the thermal atomic layer deposition of Mo on itself. The slab was cut from the crystal at rev-vdW-DF2's lattice (a = 3.149 Å), and is 6.7 Å thick, with its lowest 50% of atoms held. In rev-vdW-DF2's tests of this slab with Cl, CO and an adatom, a finer k-mesh than the energies' moved an energy of adsorption by up to 0.03 eV (1.5%), a wider cell (where the site was the same) by 0.02 eV (0.8%), and more held layers by 0.02 eV (0.9%), where the percentages are of those energies' mean size. ", "method": "Plane-wave PAW DFT. rev-vdW-DF2 made the structures and vibrations, from starts that learned potentials proposed, and r²SCAN+rVV10, optB88-vdW and RPBE are single points on those structures. optB88-vdW is close kin to rev-vdW-DF2, so their agreement shows little, and RPBE has no dispersion, so it binds large fragments too weakly. A star marks what is adsorbed. Each fragment is alone in its cell on a clean face, where a film that grows is crowded and rough. Energies are electronic, with no zero-point energy unless they say so. The slab is Mo64, with its lowest 32 atoms held, in a cell of 1.12 nm² by 22.5 Å, with a dipole correction. Its k-mesh is 2×2 shifted for structures and 3×3 for energies, which are extrapolated from a Gaussian smearing of 0.2 eV. Each energy had a search for lower electronic states. rev-vdW-DF2's also tested for a magnet, and the other methods have spin only where it found one. Free molecules and solids were relaxed in rev-vdW-DF2 too, in cells and meshes of their own, and each method has one cutoff for them and the slab. Atoms count as bonded within 1.22 times the sum of their covalent radii plus 0.1 Å, and hollows of different stacking aren't told apart. Wavenumbers are with the slab held still, so by the reduced mass the stretch of a bond to one of its atoms is too low, by up to about half where that atom is much the lighter.", "search": "The learned potential PET-MAD relaxed 112 starts, which were made by docking it at random sites. It then tried 96 changes to the lowest. Another learned potential relaxed 144 more starts. DFT relaxed 2 of the proposed structures.", "known_errors": ["Against 9 binding energies of H, O and small molecules on Ru, Rh and Ir, derived from measurements, the mean absolute error was 0.33 eV (29% of the mean size) in rev-vdW-DF2, 0.49 (43%) in r²SCAN+rVV10, 0.33 (29%) in optB88-vdW and 0.29 (25%) in RPBE. In rev-vdW-DF2, all of them were too strong. RPBE's error is mostly that of NH₃ and two alkanes, which it binds too weakly or not at all. In rev-vdW-DF2, 7 differences between them of over 0.2 eV (0.61 on average) were 25% off, and 100% had the right sign. So rev-vdW-DF2 missed our pass mark (0.2 eV and 25%, with differences under 50% off and 85% right in sign). Trends between faces are barely tested. No measured case had a halogen, a precursor or a large ligand, or was on Mo or a compound.", "A random 75 early fragments were searched again, about three times as hard and from another seed. In rev-vdW-DF2 that found a state over 0.1 eV lower (3% of a mean formation energy) in 6 of them, by at most 0.8 eV. The larger ones among them had had about 50 to 65 starts on PET-MAD, where later ones have 112."], "adsorption_energy_eV": {"reaction": "CH3CCCCH(g) → CH3CCCCH*", "rev-vdW-DF2": -5.64, "r²SCAN+rVV10": -6.14, "optB88-vdW": -5.33, "RPBE": -4.19, "range": "1.95 eV, 37% of their mean size (0.81 eV without RPBE)", "signs": "agree"}, "formation_energy_eV": {"reaction": "5 CH4(g) → CH3CCCCH* + 8 H2(g)", "rev-vdW-DF2": 3.5, "r²SCAN+rVV10": 3.94, "optB88-vdW": 3.68, "RPBE": 5.22, "range": "1.72 eV, 42% of their mean size (0.44 eV without RPBE)", "signs": "agree"}, "desorption": {"about": "Whole, by detailed balance with an ideal gas, assuming that every collision sticks with no barrier, on 15 sites a nm². It may react sooner. The adsorbate's atoms vibrate harmonically on a rigid slab, with imaginary modes and those under 50 cm⁻¹ raised to that, which understates the entropy of what is loosely bound.", "°C": [200, 300, 400], "rev-vdW-DF2_zero_point_change_on_adsorbing_eV": 0.0, "free_energy_of_adsorption_at_10_Pa_eV": {"rev-vdW-DF2": [-4.23, -3.93, -3.63], "r²SCAN+rVV10": [-4.74, -4.43, -4.14], "optB88-vdW": [-3.93, -3.63, -3.33], "RPBE": [-2.78, -2.48, -2.18]}, "log10_rate_constant_per_s": {"rev-vdW-DF2": [-41.1, -30.6, -23.3], "r²SCAN+rVV10": [-46.4, -35.0, -27.0], "optB88-vdW": [-37.8, -27.9, -21.0], "RPBE": [-25.6, -17.9, -12.4], "range": [20.8, 17.1, 14.6], "range_without_RPBE": [8.6, 7.1, 6.0]}}, "in_rev-vdW-DF2": {"bonded": "C to 3 Mo (×4)", "bonds_to_the_slab_Å": {"C1–Mo(s)": [2.19, 2.29, 2.29], "C3–Mo(s)": [2.2, 2.23, 2.38], "C4–Mo(s)": [2.21, 2.21, 2.37], "C5–Mo(s)": [2.19, 2.31, 2.32]}, "own_bonds_Å": {"C1–H2": 1.1, "C1–C3": 1.43, "C3–C4": 1.43, "C4–C5": 1.43, "C5–C6": 1.52, "C6–H7": 1.1, "C6–H8": 1.1, "C6–H9": 1.1}, "bader_charge_e": -1.95, "bader_charges_e": {"C1": -0.59, "H2": 0.07, "C3": -0.48, "C4": -0.5, "C5": -0.53, "C6": 0.03, "H7": 0.02, "H8": 0.02, "H9": -0.0}, "work_function_eV": {"clean": 4.84, "with_it": 4.41}, "d_band_centre_of_the_bonded_atoms_when_clean_eV": -0.21, "largest_move_of_a_slab_atom_Å": 0.15, "wavenumbers_cm-1": "121 139 199 271 294 296 345 371 438 448 508 586 687 749 948 962 976 1030 1182 1324 1344 1407 1412 2904 2945 2966 2981", "poses_and_their_eV_above_it_on_the_structures_mesh": [["C to 3 Mo (×4)", 0.0], ["C to 3 Mo (×4)", 0.41]], "structure_Å": "C1 0.00 0.00 1.57; H2 -0.53 0.17 2.52; C3 1.06 -0.95 1.55; C4 1.10 -2.38 1.53; C5 2.17 -3.32 1.61; C6 2.83 -3.61 2.95; H7 2.14 -4.18 3.59; H8 3.09 -2.67 3.45; H9 3.75 -4.21 2.83; Mo(s) -0.40 -1.68 0.06; Mo(s) -1.24 0.97 0.04; Mo(s) 1.52 0.89 0.11; Mo(s) 2.58 -1.64 0.07; Mo(s) 0.65 -4.21 0.11; Mo(s) 3.39 -4.27 0.06"}, "run_times": ["a search for a fragment's poses with the learned potential PET-MAD (73 atoms): 282 s on 16 vCPUs (AMD EPYC).", "relaxations with a learned potential, and not DFT (73 atoms): 27 s on one shared H100.", "rev-vdW-DF2 relaxation of a slab, 3 runs (64 to 73 atoms): 29 to 67 s each on 16 vCPUs (AMD EPYC).", "rev-vdW-DF2 single point on a slab, with a search for lower electronic states, 3 runs (64 to 73 atoms): 19 to 302 s each on 16 vCPUs (AMD EPYC).", "r²SCAN+rVV10 single point on a slab, with a search for lower electronic states, 2 runs (64 to 73 atoms): 123 to 519 s each on 16 vCPUs (AMD EPYC, Intel Xeon).", "optB88-vdW single point on a slab, with a search for lower electronic states, 2 runs (64 to 73 atoms): 37 to 62 s each on 16 vCPUs (AMD EPYC).", "RPBE single point on a slab, with a search for lower electronic states, 2 runs (64 to 73 atoms): 32 to 181 s each on 16 vCPUs (AMD EPYC, Intel Xeon).", "rev-vdW-DF2 force constants of an adsorbate by finite differences in the DFT code, 2 runs (73 atoms): 306 to 478 s each on 16 vCPUs (AMD EPYC)."]}